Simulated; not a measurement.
{"material": "amorphous In₃₀Zn₂₉Sn₂₇Ge₁₄ oxide", "nominal_atomic_percent": {"Ge": 5.47, "In": 11.72, "O": 60.94, "Sn": 10.55, "Zn": 11.33}, "how_its_cells_were_made": "The learned potential PET-MAD-S 1.6 cooled 6 melts of about 102 atoms (starting temperature 3200 to 3900 K) at 70 to 87 K/ps, with its pressure corrected to DFT's, to 45% of their starting temperature, and then to 300 K in a few ps. VASP, in r²SCAN+rVV10 without spin, then relaxed each glass's atoms and volume at 0 K. Springs kept the hot anions from pairing. So fast a quench leaves more disorder than a real glass has, and the composition may really crystallise or unmix.", "cell": "Number 3 of 6. One cell's values scatter about the glass's.", "atoms_in_the_cell": {"Ge": 5, "In": 12, "O": 61, "Sn": 11, "Zn": 11}, "structure": {"method": "A learned potential's quench, last relaxed in r²SCAN+rVV10 by our DFT code.", "cubic_cell_side_angstrom": 10.858, "positions_angstrom": {"Ge": [[5.23, 2.75, 6.81], [10.24, 2.65, 7.65], [1.78, 0.89, 4.18], [2.27, 4.17, 0.71], [1.75, 0.92, 7.05]], "In": [[3.5, 6.66, 2.93], [9.81, 6.33, 2.41], [0.93, 0.28, 10.2], [3.98, 3.31, 3.48], [9.84, 2.82, 0.2], [0.16, 3.21, 3.22], [3.57, 9.41, 10.79], [9.64, 10.82, 5.77], [4.95, 6.12, 10.7], [9.29, 0.32, 2.46], [6.65, 0.4, 0.33], [9.87, 8.98, 0.27]], "O": [[3.3, 8.47, 1.98], [5.73, 1.06, 6.48], [5.66, 9.82, 4.1], [8.79, 6.89, 8.31], [0.76, 6.96, 1.67], [10.47, 6.77, 6.01], [7.4, 2.74, 4.75], [8.4, 4.25, 10.38], [2.91, 0.58, 0.19], [8.05, 1.69, 10.18], [5.62, 7.92, 7.1], [0.75, 2.31, 6.62], [2.79, 0.89, 5.65], [0.12, 5.95, 9.78], [6.9, 1.43, 2.2], [10.51, 5.02, 3.96], [1.42, 7.66, 7.78], [10.35, 9.37, 2.3], [8.83, 7.26, 0.72], [8.23, 0.1, 4.27], [2.37, 3.77, 9.82], [7.4, 5.9, 5.45], [5.71, 6.91, 1.73], [1.69, 7.59, 4.16], [2.3, 10.38, 3.27], [8.11, 5.08, 2.42], [1.34, 9.11, 0.21], [8.25, 7.52, 3.49], [0.71, 10.37, 6.75], [5.3, 4.15, 10.25], [10.31, 9.02, 4.96], [2.27, 0.92, 8.68], [3.06, 5.72, 0.95], [3.91, 2.78, 7.95], [4.1, 5.89, 7.69], [5.73, 4.36, 2.92], [5.3, 9.87, 1.01], [8.1, 9.94, 1.02], [7.07, 10.1, 8.97], [4.09, 9.65, 8.75], [8.13, 9.05, 6.6], [2.03, 2.45, 3.47], [10.85, 1.02, 4.19], [4.81, 3.86, 5.56], [0.6, 3.96, 1.21], [3.48, 2.99, 1.2], [5.04, 6.83, 4.44], [1.36, 4.99, 6.86], [6.69, 3.49, 7.59], [2.74, 4.97, 3.75], [6.47, 7.41, 9.97], [10.15, 10.04, 9.4], [9.26, 2.59, 2.32], [3.38, 7.4, 9.95], [10.74, 2.29, 9.27], [9.53, 4.22, 7.34], [4.63, 1.36, 3.63], [5.5, 1.49, 9.69], [3.2, 8.71, 6.16], [10.63, 0.99, 0.91], [9.06, 1.37, 7.23]], "Sn": [[3.62, 2.17, 10.02], [8.8, 7.63, 5.39], [6.38, 0.81, 4.42], [6.88, 3.23, 9.58], [7.23, 8.2, 8.27], [1.17, 8.48, 5.93], [3.6, 7.84, 7.95], [7.42, 3.25, 2.81], [10.81, 6.05, 7.83], [1.35, 8.76, 2.43], [6.66, 6.18, 3.37]], "Zn": [[5.43, 10.84, 8.13], [8.71, 0.3, 8.87], [1.28, 5.49, 4.96], [6.89, 8.32, 0.94], [1.52, 6.99, 10.68], [2.83, 4.45, 7.92], [4.98, 8.67, 5.37], [4.31, 10.29, 2.74], [5.24, 5.79, 6.13], [7.97, 4.12, 6.09], [8.88, 6.07, 10.09]]}}, "density": {"method": "The volume that VASP's r²SCAN+rVV10 gave after the learned potential's quench.", "known_error": "It was 4% from the measured density (root mean square) in 45 oxide glasses and dense films.", "g_per_cm3": 6.15}, "thermal_conductivity": {"method": "Calculated by the harmonic theory of Allen and Feldman, in r²SCAN+rVV10 without spin, by our plane-wave PAW DFT code. That relaxed the cell's atoms again at its volume, to 0.003 eV/Å, and found its force constants by perturbation theory, at 500 eV and Γ. They were interpolated to 4×4×4 wavevectors, with the long-ranged forces of the Born charges. A mode's diffusivity sums its couplings to the others by the heat flux, and we gave that sum's delta function a Gaussian's standard deviation of 1 meV, which is four spacings of the lower half of the modes. The modes have Bose–Einstein statistics, and the structure is frozen at every temperature. Anharmonicity, the long free paths of sound waves, any electrons' heat and a film's interfaces are left out.", "known_error": "It usually reads low, and it failed its check on films. For about 55 bulk oxide glasses at room temperature, it gave a median 0.8 of the measured value, and 0.65 to 1.1 for eight in ten. About a quarter of those were measured as diffusivities, which we multiplied by our own heat capacities. For 19 oxide and nitride films the median was 0.8 too, but that range was 0.5 to 1.6, and it predicted the changes between one laboratory's films no better than assuming none. In–Zn and In–Ga–Zn oxides read 0.45 to 0.75, and no oxide of Hf or Zr could be checked. Other temperatures are nearly unchecked, and the cold values can be much lower still, as Si₃N₄'s was at 100 K.", "at_300_k_w_per_m_k": 0.726, "along_x_y_and_z_at_300_k_w_per_m_k": [0.761, 0.708, 0.708], "by_temperature_w_per_m_k": {"100 K": 0.423, "150 K": 0.546, "200 K": 0.629, "250 K": 0.686, "300 K": 0.726, "400 K": 0.774, "500 K": 0.8, "600 K": 0.815}}, "dielectric_response": {"method": "Perturbation theory in r²SCAN+rVV10 by our DFT code, on a shifted 2×2×2 mesh, with the ions' part from the harmonic modes at Γ. One soft mode can dominate that part in a cell.", "known_error": "These weren't themselves checked against measurements. In 356 oxide cells both constants were a median 2% above those of a method in VASP, whose static constant erred by about 25% against measured oxides. That one was 1.6 to 1.8 times too high for five of nine films with much La or Zr, and only 0.4 to 0.6 of the four highest measured constants, those of Nb₂O₅, SrTa₂O₆, LaLuO₃ and a bismuth borate.", "electronic_dielectric_constant": 4.18, "static_dielectric_constant": 14.3, "mean_born_charges_e": {"Ge": 3.31, "In": 3.3, "O": -2.03, "Sn": 3.91, "Zn": 2.22}}, "run_times": ["r²SCAN+rVV10 relaxation, perturbation theory with a field and Allen–Feldman sums in our DFT code (100 atoms): 660 s on 16 vCPUs (AMD EPYC)."]}